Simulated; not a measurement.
{"formula": "BaIn2Sn3", "space_group": "C2/m", "property": "plasma frequency and Fermi velocity", "method": {"name": "r²SCAN", "program": "The DFT code and BoltzTraP2 26.3.1", "known_error": "In our tests on 28 metals, its plasma frequencies missed the measured ones by 13% in the median and were mostly too high, most of all in the magnets Fe and FeSn, at 1.7 and 2.6 times the measured."}, "notes": ["BoltzTraP2 interpolated the bands from 3724 irreducible k-points. The sums over the Fermi surface are at 300 K, without spin–orbit coupling. The plasma frequency is Drude's, unscreened. All electrons are taken to have one mean free path λ, which isn't calculated. Correlations that make electrons heavier are left out.", "The remaining notes are on the crystal's structure and ground state.", "r²SCAN puts grey tin, the reference for Sn, about 0.1 eV per atom too far below white tin, the metal (against the real difference in Mehl et al., arXiv:2010.07168). So a metal's formation energy can be about 0.1 eV too high for each Sn atom, as our fit to measured intermetallics also finds, with a wide scatter. That changes its energy above the hull only where elemental Sn is a competing phase."], "values": {"plasma_frequency_eV": 3.88, "rms_fermi_velocity_1e5_m_per_s": 6.42, "resistivity_times_mean_free_path_1e-16_ohm_m2": 22.3, "lowest_plasma_frequency_eV": 3.34, "highest_plasma_frequency_eV": 4.19, "resistivity_times_mean_free_path_along_best_axis_1e-16_ohm_m2": 20.2, "resistivity_times_mean_free_path_along_worst_axis_1e-16_ohm_m2": 27.8}, "structure": {"cell": {"a": 18.059, "b": 5.336, "c": 7.844, "beta": 105.46}, "sites": [["Ba", "4i", 0.1188, 0, 0.1863], ["In", "4i", 0.2317, 0, 0.6465], ["In", "4i", 0.4692, 0, 0.1721], ["Sn", "4i", 0.0606, 0, 0.6668], ["Sn", "4i", 0.2936, 0, 0.0408], ["Sn", "4i", 0.3634, 0, 0.4595]], "relaxed_in": "r²SCAN", "starting_structure": "a calculated one from the Alexandria database"}, "ground_state": {"method": "r²SCAN", "program": "dft", "energy_above_hull_meV_per_atom": 89, "magnetic_order": "none"}, "notes_on_the_results": {"notes": ["The plasma frequency is 4.19 eV along b, 4.05 at 6° from c and 3.34 at 6° from the normal to the bc plane, with a root mean square of 3.88. On their own k-mesh, these sums have 0.42 states per eV and atom at the Fermi level.", "The resistivity times λ is 20.2 × 10⁻¹⁶ Ω m² at 2° from c, 20.3 along b and 27.8 at 2° from the normal to the bc plane, with a harmonic mean of 22.3."]}, "run_times": {"this_property": ["r²SCAN single point with band energies, 10 runs (12 atoms, 135 k-points): from 15 s (bands at 64 k-points) to 92 s (bands at 1,862 k-points) on 16 vCPUs (AMD EPYC), summing to 7.3 min.", "BoltzTraP2, band interpolation and Boltzmann transport, 4 runs (12 atoms, 6 bands): from 3 s (64 irreducible k-points) to 7 s (1,234 irreducible k-points) on 4 vCPUs (AMD EPYC), summing to 19 s.", "BoltzTraP2, band interpolation and Boltzmann transport (12 atoms, 6 bands, 3,724 irreducible k-points): 35 s on 32 vCPUs (AMD EPYC).", "Together these used 2.3 vCPU-hours."]}}